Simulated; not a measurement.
{"formula": "K2MoI4O14", "space_group": "C2/c", "property": "orbital make-up of the electronic states", "method": {"name": "r²SCAN, with Löwdin's projections of the states", "program": "our DFT code", "known_error": "In our tests on 61 crystals, our DFT code and VASP agreed within 0.05 eV on a centre and 1 point on a share nine times in ten, but another choice of orbitals often changes a share by 10 to 60% of itself, and typically moves a centre by 0.1 eV, or by 0.3 for an early metal's d and 0.7 for a metal's p."}, "notes": ["Our DFT code projects the states on free atoms' orbitals, made orthogonal by Löwdin's method, and our own script averages over energy, so counts and shares are approximate.", "A shell's centre is the mean energy of the middle 80% of its filled states, over all its element's atoms, and its marks are the means around their 10% and 90% points. Its count includes its share of the bonds, so a formally empty shell has one too.", "What a shell has below the lowest energy that is counted, as in the 2s bands of N, O and F, is left out, so its count can be short.", "Energies are from the valence-band top, and states are counted down to −12 eV, or −17 for K 3p. A shell may have gaps between its marks, so its centre is a mean and needn't be a level. Weight in a distant band can pull a mark far out, and the centre too.", "The shares of the highest filled and the lowest empty state are means over any states that are degenerate with them. Those within 0.3 eV can differ, since a flatter band nearby can outweigh that state.", "The rest of the states lies in shells that aren't named, such as most elements' outer s, or in no orbital, as between the atoms. Most metals' empty p shells aren't projected on, so their neighbours' counts and shares take in part of that weight.", "These states are calculated without spin–orbit coupling, which would split I 5p.", "The remaining notes are on the crystal's structure and ground state.", "In a wide-gap oxide of Ti, V, Nb, Ta, Mo or W, the gap in r²SCAN is typically 0 to 15% below the measured edge of absorption, by our tests."], "values": {"filled_shells": {"K 3p": {"electrons_per_atom": 6.0, "centre_eV": -10.78, "lower_mark_eV": -11.0, "upper_mark_eV": -10.5}, "Mo 4d": {"electrons_per_atom": 3.4, "centre_eV": -3.89, "lower_mark_eV": -5.8, "upper_mark_eV": -2.6}, "I 5p": {"electrons_per_atom": 2.2, "centre_eV": -4.82, "lower_mark_eV": -7.2, "upper_mark_eV": -2.0}, "O 2p": {"electrons_per_atom": 4.9, "centre_eV": -2.12, "lower_mark_eV": -5.4, "upper_mark_eV": -0.4}}, "shares_within_0.3_eV_of_the_valence_band_top_percent": {"O 2p": 86, "I 5p": 5, "the rest": 9}, "shares_within_0.3_eV_of_the_conduction_band_bottom_percent": {"Mo 4d": 48, "O 2p": 33, "I 5p": 12, "the rest": 7}, "shares_of_the_highest_filled_state_percent": {"O 2p": 82, "I 5p": 7, "the rest": 11}, "shares_of_the_lowest_empty_state_percent": {"Mo 4d": 35, "O 2p": 27, "I 5p": 26, "the rest": 12}}, "structure": {"cell": {"a": 12.906, "b": 6.155, "c": 17.608, "beta": 102.06}, "sites": [["K", "8f", 0.1841, -0.0039, 0.4639], ["Mo", "4e", 0, 0.8903, 0.25], ["I", "8f", 0.036, 0.4266, 0.5913], ["I", "8f", 0.2142, 0.4756, 0.3207], ["O", "8f", 0.0196, 0.1851, 0.8592], ["O", "8f", 0.0548, 0.3299, 0.9981], ["O", "8f", 0.107, 0.0613, 0.26], ["O", "8f", 0.11, 0.3937, 0.7468], ["O", "8f", 0.1369, 0.391, 0.3905], ["O", "8f", 0.1531, 0.2835, 0.5796], ["O", "8f", 0.2232, 0.2097, 0.1294]], "relaxed_in": "r²SCAN", "starting_structure": "a measured one from the Crystallography Open Database"}, "ground_state": {"method": "r²SCAN", "program": "our DFT code", "energy_above_hull_meV_per_atom": 0, "magnetic_order": "none"}, "notes_on_the_results": {"notes": ["The highest energy at which K 3p holds most of the states is −10.60 eV, with no empty range between that and the next filled states."]}, "run_times": {"this_property": ["Our DFT code, r²SCAN single point with density of states (42 atoms, 75 k-points, 400-point k-mesh for the density of states): 2.8 min on 16 vCPUs (AMD EPYC)."]}}